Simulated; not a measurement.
{"formula": "Ta", "space_group": "Im-3m", "property": "relaxed structure and ground state", "method": {"name": "r²SCANh", "program": "dft", "in_general": "The crystal is relaxed with density functional theory in a plane-wave PAW code, using r²SCANh, a hybrid of r²SCAN with a tenth of exact exchange, with spin. DFT starts from a learned potential's guess (PET-MAD or PET-OMat) where that lies near the starting structure, and from the starting structure too where the guess goes far. A few collinear magnetic orders are tried wherever a moment survives, and the relaxation keeps the starting symmetry unless such an order lowers it. All this is at 0 K, for perfectly ordered crystals, without zero-point energy, spin–orbit coupling, a Hubbard U or long-range dispersion forces. Here r²SCAN relaxes each crystal first and searches its magnetic orders. r²SCANh then relaxes it again on a coarser k-mesh, and its energy is corrected to the usual mesh by the change that r²SCAN shows between the two. That leaves an error of about 2 meV per atom in an insulator, and up to 20 in a metal. Where both functionals give a crystal no moments and a gap of over 0.15 eV, and r²SCAN shows that the coarser mesh displaces its structure, that is corrected in the same way."}, "notes": ["r²SCANh began from r²SCAN's result, and ran on a coarser k-mesh. Its energy is corrected to the usual mesh by the change that r²SCAN shows between the two, which in a metal leaves it uncertain by 5 to 20 meV per atom."], "structure": {"cell": {"a": 3.3}, "sites": [["Ta", "2a", 0, 0, 0]], "relaxed_in": "r²SCANh", "starting_structure": "a measured one from the Crystallography Open Database", "before_relaxation": {"space_group": "Im-3m", "cell": {"a": 3.303}, "sites": [["Ta", "2a", 0, 0, 0]]}}, "values": {"volume_Å3_per_atom": 17.96, "density_g_per_cm3": 16.73, "formation_energy_eV_per_atom": 0.0, "band_gap_eV": 0.0, "magnetic_order": "none"}, "measured": ["Measured at an unlisted temperature: a = 3.303 Å (Mueller, Scripta Metallurgica, 1977; COD 1541266). The relaxed volume is 0.3% smaller."], "notes_on_the_results": {"notes": ["Relaxed Ta: space group Im-3m, 1 atom in the primitive cell, 17.96 Å³ per atom, 16.73 g/cm³", "Neighbours: Ta has 14 Ta (8 at 2.86 and 6 at 3.30 Å).", "Formation energy: 0.000 eV per atom, from bcc Ta (space group Im-3m).", "Magnetism: no moments. No lower state with moments came from a search in r²SCAN, or from a start with high spins in r²SCANh.", "r²SCAN had relaxed the crystal to 18.05 Å³ per atom.", "Band gap (r²SCANh): none, so it is a metal."]}, "run_times": {"this_calculation": ["r²SCAN single point, 9 runs: from 1 s (1 atom, 15×15×15 k-mesh, light settings) to 10 s (2 atoms, 2,048 k-points, spin-polarised, light settings) on 4 vCPUs (Intel Xeon), summing to 24 s.", "r²SCAN relaxation, 2 runs (1 atom, 4 steps): 5 s (17×17×17 k-mesh) and 7 s (23×23×23 k-mesh) on 4 vCPUs (Intel Xeon).", "r²SCANh single point, 3 runs (1 atom, 14×14×14 k-mesh): from 14 s to 75 s (spin-polarised) on 16 vCPUs (Intel Xeon), summing to 2.0 min.", "r²SCANh relaxation (1 atom, 14×14×14 k-mesh, 4 steps): 49 s on 16 vCPUs (Intel Xeon).", "Together these used 48 vCPU-minutes."]}}